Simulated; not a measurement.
{"series": "Nb adatoms at steps of Ir", "what_changes": "the step", "about": "These values are gathered from the members' own records, and the series may have further members that aren't given here. A pair of members is compared in the methods that have both. The methods disagree on it if two put it in opposite orders, each by more than any stated margin, and it's otherwise too close to tell if one is within that margin. Signs are counted likewise. A percentage is null where the mean size is within the margin. Agreement between methods doesn't show that they're right.", "quantities": [{"quantity": "barrier for hopping along the step's foot, in eV", "methods_and_checks": ["Plane-wave PAW in the DFT code. Sites and paths were searched on a learned potential that was corrected to each member's first method, and were converged in every semilocal one, while any hybrid's values are single points. The steps lie only four to six rows apart, and wider terraces weren't tried. That, the slab's thinness and its k-mesh can each move a small value by a large part of itself. A barrier for hopping is the highest saddle on the lowest route that was found from the adatom's lowest site to a copy of it, less that site's energy. Against 5 measured barriers along steps, r²SCAN+rVV10's median error is 35% (0.27 eV), and against 10 measured Ehrlich–Schwoebel barriers it is 0.15 eV (120% of their mean size), with 0.68 eV the worst. PBEsol's are 39% and 136%, and RPBE's 30% and 98%. Always guessing the median measured value would err by 18% and 0.05 eV (44%), so both miss our marks. It was noticed afterwards that one measured descent probably counts from a trap at the step's brink. Counted so, r²SCAN+rVV10's median error falls to 0.10 eV (85%), which still misses. Real steps have kinks, at which descent can be easier."], "members": [{"member": "a B step (with a triangular microfacet) of Ir(111)", "note": "Its own record lists a doubt.", "r²SCAN+rVV10": 0.783, "PBEsol": 0.736, "RPBE": 0.663}, {"member": "a close-packed step of Ir(100)", "r²SCAN+rVV10": 0.971, "PBEsol": 0.967, "RPBE": 0.918}, {"member": "an A step (with a square microfacet) of Ir(111)", "r²SCAN+rVV10": 0.95, "PBEsol": 0.959, "RPBE": 0.916}], "agreement": {"margin": 0.02, "all methods": {"on_each_member's_sign": {"agree": 3, "disagree": 0}, "on_each_pair's_order": {"agree": 2, "disagree": 0, "too_close_to_tell": 1}}, "PBEsol against r²SCAN+rVV10": {"on_each_member's_sign": {"agree": 3, "disagree": 0}, "on_each_pair's_order": {"agree": 2, "disagree": 0, "too_close_to_tell": 1}, "mean_difference": -0.014, "mean_absolute_difference_as_percent_of_the_mean_size": 2.2, "mean_absolute_difference_in_changes_between_members_as_percent_of_their_mean_size": 29.8}, "RPBE against r²SCAN+rVV10": {"on_each_member's_sign": {"agree": 3, "disagree": 0}, "on_each_pair's_order": {"agree": 2, "disagree": 0, "too_close_to_tell": 1}, "mean_difference": -0.069, "mean_absolute_difference_as_percent_of_the_mean_size": 7.7, "mean_absolute_difference_in_changes_between_members_as_percent_of_their_mean_size": 45.7}}}, {"quantity": "Ehrlich–Schwoebel barrier, by a hop, in eV", "methods_and_checks": ["Plane-wave PAW in the DFT code. Sites and paths were searched on a learned potential that was corrected to each member's first method, and were converged in every semilocal one, while any hybrid's values are single points. The steps lie only four to six rows apart, and wider terraces weren't tried. That, the slab's thinness and its k-mesh can each move a small value by a large part of itself. An Ehrlich–Schwoebel barrier is the descent's saddle less that of the terrace's hop. Against 5 measured barriers along steps, r²SCAN+rVV10's median error is 35% (0.27 eV), and against 10 measured Ehrlich–Schwoebel barriers it is 0.15 eV (120% of their mean size), with 0.68 eV the worst. PBEsol's are 39% and 136%, and RPBE's 30% and 98%. Always guessing the median measured value would err by 18% and 0.05 eV (44%), so both miss our marks. It was noticed afterwards that one measured descent probably counts from a trap at the step's brink. Counted so, r²SCAN+rVV10's median error falls to 0.10 eV (85%), which still misses. Real steps have kinks, at which descent can be easier."], "members": [{"member": "a B step (with a triangular microfacet) of Ir(111)", "note": "Its own record lists a doubt.", "r²SCAN+rVV10": 0.525, "PBEsol": 0.463, "RPBE": 0.444}, {"member": "a close-packed step of Ir(100)"}, {"member": "an A step (with a square microfacet) of Ir(111)", "r²SCAN+rVV10": 0.643, "PBEsol": 0.604, "RPBE": 0.552}]}, {"quantity": "Ehrlich–Schwoebel barrier, by exchange, in eV", "methods_and_checks": ["Plane-wave PAW in the DFT code. Sites and paths were searched on a learned potential that was corrected to each member's first method, and were converged in every semilocal one, while any hybrid's values are single points. The steps lie only four to six rows apart, and wider terraces weren't tried. That, the slab's thinness and its k-mesh can each move a small value by a large part of itself. An Ehrlich–Schwoebel barrier is the descent's saddle less that of the terrace's hop. Against 5 measured barriers along steps, r²SCAN+rVV10's median error is 35% (0.27 eV), and against 10 measured Ehrlich–Schwoebel barriers it is 0.15 eV (120% of their mean size), with 0.68 eV the worst. PBEsol's are 39% and 136%, and RPBE's 30% and 98%. Always guessing the median measured value would err by 18% and 0.05 eV (44%), so both miss our marks. It was noticed afterwards that one measured descent probably counts from a trap at the step's brink. Counted so, r²SCAN+rVV10's median error falls to 0.10 eV (85%), which still misses. Real steps have kinks, at which descent can be easier."], "members": [{"member": "a B step (with a triangular microfacet) of Ir(111)", "note": "Its own record lists a doubt.", "r²SCAN+rVV10": 0.114, "PBEsol": 0.125, "RPBE": 0.114}, {"member": "a close-packed step of Ir(100)"}, {"member": "an A step (with a square microfacet) of Ir(111)", "r²SCAN+rVV10": 0.199, "PBEsol": 0.194, "RPBE": 0.141}]}, {"quantity": "energy at the step's foot, from the terrace, in eV", "methods_and_checks": ["Plane-wave PAW in the DFT code. Sites and paths were searched on a learned potential that was corrected to each member's first method, and were converged in every semilocal one, while any hybrid's values are single points. The steps lie only four to six rows apart, and wider terraces weren't tried. That, the slab's thinness and its k-mesh can each move a small value by a large part of itself. It is negative where the step's foot binds the adatom more strongly than the terrace does. It wasn't checked against measurements."], "members": [{"member": "a B step (with a triangular microfacet) of Ir(111)", "note": "Its own record lists a doubt.", "r²SCAN+rVV10": -0.988, "PBEsol": -1.002, "RPBE": -0.754}, {"member": "a close-packed step of Ir(100)"}, {"member": "an A step (with a square microfacet) of Ir(111)", "r²SCAN+rVV10": -1.529, "PBEsol": -1.517, "RPBE": -1.288}]}, {"quantity": "adsorption energy at the step's foot, in eV", "methods_and_checks": ["Plane-wave PAW in the DFT code. Sites and paths were searched on a learned potential that was corrected to each member's first method, and were converged in every semilocal one, while any hybrid's values are single points. The steps lie only four to six rows apart, and wider terraces weren't tried. That, the slab's thinness and its k-mesh can each move a small value by a large part of itself. An adsorption energy is from the clean slab and the free atom, and is negative where the atom binds. Against 26 measured adsorption energies of metal atoms, nearly all on metals, r²SCAN+rVV10's median error is 26% (0.53 eV; always guessing the measured median gives 15%), and it binds too strongly in 21. That misses our mark of 10%."], "members": [{"member": "a B step (with a triangular microfacet) of Ir(111)", "note": "Its own record lists a doubt.", "r²SCAN+rVV10": -8.14, "PBEsol": -8.861, "RPBE": -7.42}, {"member": "a close-packed step of Ir(100)", "r²SCAN+rVV10": -8.676, "PBEsol": -9.355, "RPBE": -7.928}, {"member": "an A step (with a square microfacet) of Ir(111)", "r²SCAN+rVV10": -8.705, "PBEsol": -9.368, "RPBE": -7.955}], "agreement": {"margin": 0.02, "all methods": {"on_each_member's_sign": {"agree": 3, "disagree": 0}, "on_each_pair's_order": {"agree": 2, "disagree": 0, "too_close_to_tell": 1}}, "PBEsol against r²SCAN+rVV10": {"on_each_member's_sign": {"agree": 3, "disagree": 0}, "on_each_pair's_order": {"agree": 2, "disagree": 0, "too_close_to_tell": 1}, "mean_difference": -0.688, "mean_absolute_difference_as_percent_of_the_mean_size": 8.1, "mean_absolute_difference_in_changes_between_members_as_percent_of_their_mean_size": 10.3}, "RPBE against r²SCAN+rVV10": {"on_each_member's_sign": {"agree": 3, "disagree": 0}, "on_each_pair's_order": {"agree": 3, "disagree": 0}, "mean_difference": 0.739, "mean_absolute_difference_as_percent_of_the_mean_size": 8.7, "mean_absolute_difference_in_changes_between_members_as_percent_of_their_mean_size": 5.3}}}]}